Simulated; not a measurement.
{"formula": "C6H16F2N2O6SU", "space_group": "P-1", "property": "effective masses", "method": {"name": "r²SCAN+rVV10 without spin–orbit coupling or phonons, as the bare bands' conductivity masses, averaged over each edge's carriers at 300 K", "program": "The DFT code and BoltzTraP2 26.3.1"}, "notes": ["A carrier's mass is the harmonic mean over directions.", "The distance to the next band is the least at one k-point, among the states within 0.1 eV of the edge.", "A density-of-states mass gives the effective density of states at 300 K, and can lie under the conductivity mass where a band isn't parabolic.", "Values are capped at 50 mₑ. A heavier mass is only rough, and the interpolation's noise can make it far too light.", "In reality an actinide's 5f bands are much changed by spin–orbit coupling and by correlation, which are left out, so the figures for any edge that is made of them are only a rough guide.", "Coordinates of k are in the reciprocal axes of the conventional cell.", "The remaining notes are on the crystal's structure and ground state.", "The gap in r²SCAN+rVV10 is typically 20 to 30% too narrow, by our tests.", "With spin–orbit coupling a gap in r²SCAN+rVV10 is usually too narrow, so it needn't be nearer the real one than the gap without."], "caution": "Some of these results are doubtful; see the notes after them.", "structure": {"cell": {"a": 6.823, "b": 9.692, "c": 9.899, "alpha": 72.86, "beta": 86.17, "gamma": 78.25}, "sites": [["N", "2i", 0.0051, 0.1128, 0.3214], ["N", "2i", 0.1499, 0.6275, 0.2668], ["H", "2i", 0.0174, 0.0155, 0.1589], ["H", "2i", 0.015, 0.7828, 0.6653], ["H", "2i", 0.0798, 0.54, 0.3125], ["H", "2i", 0.1018, 0.9406, 0.6199], ["H", "2i", 0.1135, 0.3196, 0.1113], ["H", "2i", 0.0888, 0.7099, 0.3124], ["H", "2i", 0.1307, 0.1505, 0.8917], ["H", "2i", 0.1505, 0.5701, 0.0811], ["H", "2i", 0.1432, 0.0556, 0.3593], ["H", "2i", 0.2013, 0.3207, 0.866], ["H", "2i", 0.2357, 0.8721, 0.0636], ["H", "2i", 0.2846, 0.1574, 0.1104], ["H", "2i", 0.2777, 0.7018, 0.8435], ["H", "2i", 0.3009, 0.5923, 0.2893], ["H", "2i", 0.3324, 0.8782, 0.8151], ["H", "2i", 0.4169, 0.7158, 0.0609], ["U", "2i", 0.3998, 0.1982, 0.5373], ["C", "2i", 0.0173, 0.8726, 0.8315], ["C", "2i", 0.098, 0.2515, 0.9245], ["C", "2i", 0.1183, 0.6727, 0.111], ["C", "2i", 0.1317, 0.2169, 0.0826], ["C", "2i", 0.2344, 0.8041, 0.8734], ["C", "2i", 0.2628, 0.7703, 0.0323], ["O", "2i", 0.0887, 0.5899, 0.693], ["O", "2i", 0.2533, 0.4341, 0.5544], ["O", "2i", 0.3294, 0.2629, 0.3561], ["O", "2i", 0.3334, 0.673, 0.517], ["O", "2i", 0.44, 0.4781, 0.7335], ["O", "2i", 0.5126, 0.8738, 0.2848], ["S", "2i", 0.2818, 0.5427, 0.629], ["F", "2i", 0.0928, 0.1705, 0.6131], ["F", "2i", 0.3272, 0.969, 0.5192]], "relaxed_in": "r²SCAN+rVV10", "starting_structure": "a measured one from the Crystallography Open Database"}, "values": {"electron_mass_mₑ": "over 50", "electron_masses_by_direction_mₑ": {"along b": "over 50", "normal to the bc plane": "over 50", "normal to the ab plane": "over 50"}, "electron_density_of_states_mass_mₑ": 25, "effective_density_of_conduction_states_at_300_K_per_cm3": 3.1e+21, "conduction_bottom_at": "zone-boundary point k = (0, 0.5, 0.5)", "distance_to_the_next_conduction_band_eV": 0.07, "hole_mass_mₑ": 37, "hole_masses_by_direction_mₑ": {"at 5° from a": 16, "at 22° from b": "over 50", "at 14° from the normal to the ab plane": "over 50"}, "hole_density_of_states_mass_mₑ": 12, "effective_density_of_valence_states_at_300_K_per_cm3": 1.1e+21, "valence_top_at": "zone-boundary point k = (0, 0.5, 0)", "distance_to_the_next_valence_band_eV": 0.0}, "ground_state": {"method": "r²SCAN+rVV10", "program": "dft", "energy_above_hull_meV_per_atom": 84, "magnetic_order": "none"}, "notes_on_the_results": {"notes": ["The conduction band comes within 0.02 eV of its bottom at the zone-boundary point k = (0, 0.5, 0) too.", "Electrons, whose edge lies at the zone-boundary point k = (0, 0.5, 0.5): 720 mₑ along b, 9600 normal to the bc plane and over 100000 normal to the ab plane, with a harmonic mean of 2000. Their band comes within 0.02 eV of that edge at the zone-boundary point k = (0, 0.5, 0), where the gap counts as direct. Their density-of-states mass, with all bands and valleys, is 25.0 mₑ. At the edge's own wavevector, the next band lies 0.08 eV higher. Among the states within 0.1 eV of the edge, that vertical distance falls to about 0.07 eV.", "Holes, whose edge lies at the zone-boundary point k = (0, 0.5, 0): 16.4 mₑ at 5° from a, 74 at 22° from b and 140 at 14° from the normal to the ab plane, with a harmonic mean of 36.7. Their density-of-states mass, with all bands and valleys, is 12.3 mₑ. At the edge's own wavevector, the next band lies 0.06 eV lower. Among the states within 0.1 eV of the edge, that vertical distance falls to zero."], "on_the_method": {"known_error": "We have no test on bands as narrow as its electrons' and holes', whose masses depend strongly on the functional, and whose real carriers often hop as small polarons."}}, "run_times": {"this_property": ["r²SCAN+rVV10 single point with band energies, 4 runs (68 atoms, 18 k-points): from 25 s (bands at 50 k-points) to 71 s (bands at 320 k-points) on 16 vCPUs (AMD EPYC), summing to 3.1 min.", "BoltzTraP2, band interpolation and Boltzmann transport (68 atoms, 14 bands, 82 irreducible k-points): 5 s on 4 vCPUs (AMD EPYC).", "Together these used 50 vCPU-minutes."]}}